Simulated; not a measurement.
{"formula": "BaCa2Rh", "space_group": "Cmcm", "property": "electric field gradients and quadrupole couplings", "method": {"name": "r²SCAN", "program": "dft", "known_error": "In our tests on 74 crystals, 83 quadrupole couplings of various elements lay typically 10% from the measured ones, and within 25% four times in five, though small ones can be far off."}, "notes": ["The gradients are for atoms at rest. Vzz is the tensor's principal value of largest size. A coupling is the size of eQVzz/h, for the isotope's tabulated quadrupole moment Q (Stone, IAEA, INDC(NDS)-0833, 2021)."], "caution": "Some of these results are doubtful; see the notes after them.", "values": {"sites": {"Ba": {"Vzz_1e21_V_per_m2": -2.92, "asymmetry": 0.8, "Vzz_axis": "along b", "isotope": "137Ba", "quadrupole_coupling_size_MHz": 16.6, "highest_NQR_line_MHz": 9.17}, "Ca": {"Vzz_1e21_V_per_m2": 1.61, "asymmetry": 0.04, "isotope": "43Ca", "quadrupole_coupling_size_MHz": 1.59, "highest_NQR_line_MHz": 0.341}, "Rh": {"Vzz_1e21_V_per_m2": -5.07, "asymmetry": 0.41}}}, "structure": {"cell": {"a": 4.163, "b": 13.421, "c": 9.795}, "sites": [["Ba", "4c", 0, 0.0816, 0.25], ["Ca", "8f", 0, 0.3409, 0.0749], ["Rh", "4c", 0, 0.7488, 0.25]], "relaxed_in": "r²SCAN", "starting_structure": "a calculated one from the Alexandria database"}, "ground_state": {"method": "r²SCAN", "program": "dft", "energy_above_hull_meV_per_atom": 43, "magnetic_order": "none"}, "notes_on_the_results": {"notes": ["At Ca and Rh, a coarser mesh of k-points may change the gradient by up to a quarter, or by 0.04 × 10²¹ V/m² where it is small.", "Where the asymmetry is near 1, Vzz's sign and axis say little."]}, "run_times": {"this_property": ["r²SCAN single point with electric field gradients, 2 runs (8 atoms): 12 s (750 k-points) and 19 s (1,470 k-points) on 16 vCPUs (AMD EPYC)."]}}